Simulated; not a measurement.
{"material": "amorphous Si₇₂Ba₂₈ oxide", "nominal_atomic_percent": {"Ba": 10.29, "O": 63.24, "Si": 26.47}, "how_its_cells_were_made": "The learned potential PET-MAD-S 1.6 cooled 6 melts of about 98 atoms (starting temperature 3900 to 4300 K) at 86 to 95 K/ps, with its pressure corrected to DFT's, to 45% of their starting temperature, and then to 300 K in a few ps. VASP, in r²SCAN+rVV10 without spin, then relaxed each glass's atoms and volume at 0 K. Springs kept the hot anions from pairing. So fast a quench leaves more disorder than a real glass has, and the composition may really crystallise or unmix.", "cell": "Number 2 of 6. One cell's values scatter about the glass's.", "atoms_in_the_cell": {"Ba": 10, "O": 62, "Si": 26}, "structure": {"method": "A learned potential's quench, last relaxed in r²SCAN+rVV10 by our DFT code.", "cubic_cell_side_angstrom": 11.449, "positions_angstrom": {"Ba": [[7.47, 1.87, 0.08], [2.92, 1.48, 5.85], [3.31, 6.82, 3.87], [0.32, 2.4, 9.27], [1.22, 6.97, 10.13], [3.12, 3.97, 1.34], [6.17, 3.81, 4.82], [10.43, 2.3, 5.54], [9.22, 7.18, 4.66], [8.03, 0.07, 7.73]], "O": [[5.07, 9.06, 3.61], [6.57, 8.51, 11.02], [4.33, 1.33, 0.99], [10.66, 0.05, 8.55], [5.54, 8.78, 8.66], [5.61, 9.55, 6.15], [3.74, 11.14, 10.33], [5.39, 1.55, 6.57], [0.56, 0.21, 5.46], [0.24, 6.55, 0.74], [9.27, 3.13, 2.02], [2.28, 0.95, 8.39], [4.24, 3.1, 8.38], [6.45, 10.13, 1.61], [9.83, 6.5, 9.38], [1.52, 10.09, 9.41], [3.73, 5.73, 8.57], [5.08, 0.19, 3.28], [9.14, 2.49, 8.05], [6.65, 6.48, 9.33], [10.23, 5.46, 2.74], [2.54, 4.12, 10.25], [10.9, 10.81, 0.81], [6.69, 3.56, 7.52], [9.98, 9.88, 5.24], [10.88, 5.52, 6.14], [0.14, 3.97, 1.01], [1.88, 0.5, 0.52], [7.77, 4.09, 9.8], [0.4, 9.57, 7.12], [9.83, 7.5, 7.25], [1.18, 3.43, 6.56], [1.16, 10.78, 2.75], [3.87, 10.26, 1.4], [3.87, 7.72, 6.89], [0.93, 9.05, 4.66], [8.79, 5.03, 7.52], [5.17, 4.5, 10.39], [0.15, 5.17, 8.33], [10.82, 8.84, 2.57], [10.71, 8.97, 9.37], [8.88, 4.0, 4.54], [6.36, 1.5, 9.13], [8.78, 9.23, 0.85], [10.1, 2.06, 11.26], [1.48, 5.29, 2.81], [6.59, 7.28, 4.98], [1.99, 6.06, 6.62], [7.06, 5.56, 0.34], [5.06, 5.69, 2.19], [8.49, 0.6, 5.23], [7.57, 9.64, 4.41], [0.04, 1.63, 2.07], [9.23, 10.91, 2.87], [8.12, 8.68, 8.94], [2.05, 8.28, 2.36], [7.62, 5.2, 2.78], [7.04, 7.57, 1.98], [4.37, 5.25, 5.92], [3.92, 2.54, 3.41], [3.64, 10.24, 7.79], [6.34, 2.38, 2.3]], "Si": [[0.15, 10.14, 5.62], [6.71, 8.07, 9.49], [0.82, 4.95, 6.79], [9.92, 9.93, 1.77], [0.96, 9.16, 3.02], [9.02, 4.39, 3.02], [5.08, 10.24, 2.49], [3.6, 6.1, 6.99], [5.63, 2.31, 7.95], [4.96, 1.66, 2.56], [6.22, 8.8, 4.81], [7.22, 8.84, 1.01], [6.65, 5.17, 10.3], [3.46, 0.06, 0.43], [4.64, 9.06, 7.35], [10.61, 2.69, 1.16], [6.57, 6.0, 1.83], [0.21, 5.44, 1.85], [0.64, 0.22, 1.53], [8.15, 3.71, 8.22], [0.08, 10.19, 8.59], [2.81, 11.04, 8.97], [9.58, 7.98, 8.8], [8.79, 10.73, 4.44], [10.15, 5.88, 7.73], [3.86, 4.3, 9.39]]}}, "density": {"method": "The volume that VASP's r²SCAN+rVV10 gave after the learned potential's quench.", "known_error": "It was 4% from the measured density (root mean square) in 45 oxide glasses and dense films.", "g_per_cm3": 3.42}, "thermal_conductivity": {"method": "Calculated by the harmonic theory of Allen and Feldman, in r²SCAN+rVV10 without spin, by our plane-wave PAW DFT code. That relaxed the cell's atoms again at its volume, to 0.003 eV/Å, and found its force constants by perturbation theory, at 500 eV and Γ. They were interpolated to 4×4×4 wavevectors, with the long-ranged forces of the Born charges. A mode's diffusivity sums its couplings to the others by the heat flux, and we gave that sum's delta function a Gaussian's standard deviation of 1.4 meV, which is four spacings of the lower half of the modes. The modes have Bose–Einstein statistics, and the structure is frozen at every temperature. Anharmonicity, the long free paths of sound waves, any electrons' heat and a film's interfaces are left out.", "known_error": "It usually reads low, and it failed its check on films. For about 55 bulk oxide glasses at room temperature, it gave a median 0.8 of the measured value, and 0.65 to 1.1 for eight in ten. About a quarter of those were measured as diffusivities, which we multiplied by our own heat capacities. For 19 oxide and nitride films the median was 0.8 too, but that range was 0.5 to 1.6, and it predicted the changes between one laboratory's films no better than assuming none. In–Zn and In–Ga–Zn oxides read 0.45 to 0.75, and no oxide of Hf or Zr could be checked. Other temperatures are nearly unchecked, and the cold values can be much lower still, as Si₃N₄'s was at 100 K.", "cautions": ["Some of these results are doubtful; see the notes after them."], "at_300_k_w_per_m_k": 0.565, "along_x_y_and_z_at_300_k_w_per_m_k": [0.703, 0.491, 0.502], "by_temperature_w_per_m_k": {"100 K": 0.316, "150 K": 0.411, "200 K": 0.478, "250 K": 0.527, "300 K": 0.565, "400 K": 0.619, "500 K": 0.654, "600 K": 0.677}, "notes_on_the_results": {"cautions": ["In this cell, some interpolated modes away from Γ are imaginary, and are left out."]}}, "dielectric_response": {"method": "Perturbation theory in r²SCAN+rVV10 by our DFT code, on a shifted 2×2×2 mesh, with the ions' part from the harmonic modes at Γ. One soft mode can dominate that part in a cell.", "known_error": "These weren't themselves checked against measurements. In 356 oxide cells both constants were a median 2% above those of a method in VASP, whose static constant erred by about 25% against measured oxides. That one was 1.6 to 1.8 times too high for five of nine films with much La or Zr, and only 0.4 to 0.6 of the four highest measured constants, those of Nb₂O₅, SrTa₂O₆, LaLuO₃ and a bismuth borate.", "electronic_dielectric_constant": 2.54, "static_dielectric_constant": 8.23, "mean_born_charges_e": {"Ba": 2.6, "O": -1.73, "Si": 3.12}}, "run_times": ["r²SCAN+rVV10 relaxation, perturbation theory with a field and Allen–Feldman sums in our DFT code (98 atoms): 408 s on 16 vCPUs (AMD EPYC)."]}